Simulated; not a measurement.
{"formula": "ScIr3", "space_group": "Pm-3m", "property": "relaxed structure and formation energy", "method": {"name": "r²SCAN", "program": "dft", "known_error": "On alloys and other crystals with few anions or none in our tests, it missed measured formation enthalpies by 0.05 eV per atom and volumes by 1.5% on average."}, "notes": ["A learned potential took the relaxation's first steps, and DFT finished it. No distortion of lower symmetry was looked for, except any that an order of spins or orbitals brings, so the crystal may be unstable against one.", "The values with spin–orbit coupling rest on a further run, with no atom moved. All the others leave it out.", "The hull is built from a list of measured and predicted phases of these elements, in the same method. Most of those were relaxed by a learned potential and then loosely by DFT, which in a few left the potential's cell as it was.", "In our tests the cohesive energies of 22 transition metals missed by 0.4 eV per atom on average, and a compound carries its elements' errors in proportion.", "The states at the Fermi level are averaged over about 0.1 eV.", "The formation energy is relative to hcp Sc (ferromagnetic in r²SCAN, unlike the real metal; the moments lower it by about 40 meV per atom) and fcc Ir."], "values": {"formation_energy_eV_per_atom": -0.658, "energy_above_hull_meV_per_atom": 6, "cohesive_energy_eV_per_atom": 7.01, "band_gap_eV": 0.0, "states_at_fermi_level_per_eV_per_atom": 1.07, "unenhanced_sommerfeld_coefficient_mJ_per_K2_per_mol_of_atoms": 2.53, "density_g_per_cm3": 17.16, "volume_Å3_per_atom": 15.04, "magnetic_order": "none", "formation_energy_with_spin_orbit_eV_per_atom": -0.653, "band_gap_with_spin_orbit_eV": 0.0, "states_at_fermi_level_with_spin_orbit_per_eV_per_atom": 1.12, "dimensions_of_bonding": 3, "is_polar": false, "nearest_neighbours_Å": {"Sc–Ir": 2.77}, "neighbours": {"Sc": "12 Ir at 2.77 Å [cuboctahedron]", "Ir": "4 Sc at 2.77 Å and 8 Ir at 2.77 Å [cuboctahedron]"}, "shortest_distances_of_other_pairs_Å": {"Sc–Sc": 3.92}, "lowest_mixture_of_other_formulas": [{"formula": "ScIr2", "space_group": "P6_3/mmc", "share_of_atoms": 0.6, "formation_energy_eV_per_atom": -0.848, "structure_is_from": "OQMD"}, {"formula": "ScIr7", "space_group": "Fm-3m", "share_of_atoms": 0.4, "formation_energy_eV_per_atom": -0.389, "structure_is_from": "Alexandria"}], "energy_above_that_mixture_meV_per_atom": 6}, "structure": {"cell": {"a": 3.918}, "sites": [["Sc", "1a", 0, 0, 0], ["Ir", "3c", 0, 0.5, 0.5]], "relaxed_in": "r²SCAN", "before_relaxation": {"source": "a calculated one from the Materials Project", "space_group": "Pm-3m", "cell": {"a": 3.928}, "sites": [["Sc", "1a", 0, 0, 0], ["Ir", "3c", 0, 0.5, 0.5]]}}, "notes_on_the_results": {"notes": ["The ScIr₂ in the mixture lies 37 meV per atom below a measured form, which is in space group Fd-3m (COD 2310175).", "Learned potentials relaxed some other structures of this formula and put them higher, and DFT didn't calculate them. The nearest is in space group R-3m, and is estimated to lie about 120 meV per atom higher.", "The relaxed crystal is itself among the listed phases, one from the Materials Project, and the Materials Project or the COD lists a sample in its space group.", "No lower state came from starting with parallel or opposed spins."]}, "run_times": {"relaxation_and_ground_state": ["r²SCAN single point, 16 runs: from 2 s (4 atoms, 9×9×9 k-mesh, light settings) to 37 s (8 atoms, 432 k-points, spin-polarised, light settings) on 4 vCPUs (AMD EPYC), summing to 3.6 min.", "r²SCAN relaxation, 2 runs (4 atoms): 8 s (686 k-points, 4 steps) and 8 s (3,456 k-points, 2 steps) on 4 vCPUs (AMD EPYC).", "r²SCAN single point with band energies (4 atoms, 686 k-points, bands at 140 k-points): 4 s on 4 vCPUs (AMD EPYC).", "r²SCAN single point with density of states (4 atoms, 2,916 k-points): 10 s on 4 vCPUs (Intel Xeon).", "r²SCAN+SOC single point with density of states (4 atoms, 2,916 k-points): 11 s on 16 vCPUs (AMD EPYC).", "Together these used 19 vCPU-minutes."]}}